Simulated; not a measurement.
{"formula": "YCuSnTe3", "space_group": "Cmcm", "property": "spin–orbit splittings at the band edges", "method": {"name": "r²SCAN with spin–orbit coupling", "program": "dft", "known_error": "In our tests on 11 semiconductors with no atom heavier than tellurium, r²SCAN's split-off energies were typically 5% under the measured ones (in Carrier and Wei, arXiv:cond-mat/0403409), while its gaps are usually too narrow, and its spin splittings have had only one test against measurement (Sakano et al., arXiv:1205.3005)."}, "notes": ["The bands, and so the gap, were made self-consistent with spin–orbit coupling, with no atom moved.", "The crystal has an inversion, which with time reversal keeps every level twofold, so no band's spins are split.", "Coordinates of k are in the reciprocal axes of the conventional cell.", "The remaining notes are on the crystal's structure and ground state.", "r²SCAN+rVV10 puts Cu's and Ag's filled d levels too high, so such a compound's gap is typically 0.6 to 1.1 eV too narrow, and can close.", "With spin–orbit coupling a gap in r²SCAN+rVV10 is usually too narrow, so it needn't be nearer the real one than the gap without."], "structure": {"cell": {"a": 4.231, "b": 14.328, "c": 11.134}, "sites": [["Y", "4a", 0, 0, 0], ["Cu", "4c", 0, 0.4721, 0.25], ["Sn", "4c", 0, 0.7654, 0.25], ["Te", "4c", 0, 0.0857, 0.25], ["Te", "8f", 0, 0.3547, 0.0683]], "relaxed_in": "r²SCAN+rVV10", "starting_structure": "a calculated one from the Open Quantum Materials Database"}, "values": {"r²SCAN_gap_without_the_coupling_eV": 0.55, "r²SCAN_gap_with_the_coupling_eV": 0.44, "valence_top_at": "zone-boundary point k = (0, 1, 0)", "conduction_bottom_at": "zone-boundary point k = (0.5, 0.5, 0)", "valence_spin_splitting_meV": 0, "valence_spin_splitting_coefficient_α_eV_Å": 0, "conduction_spin_splitting_meV": 0, "conduction_spin_splitting_coefficient_α_eV_Å": 0}, "ground_state": {"method": "r²SCAN+rVV10", "program": "dft", "energy_above_hull_meV_per_atom": 49, "magnetic_order": "none"}, "notes_on_the_results": {"notes": ["Without the coupling, the valence edge at the zone-boundary point k = (0, 1, 0) has three levels within 589 meV. With it, the second pair of levels there lies 356 meV lower than the first, and the third 792 meV lower. The closest fit to one threefold level has a split-off energy of 451 meV. That doesn't count as a value, since levels so far apart may be unrelated, and fit by chance.", "Without the coupling, the conduction edge isn't a threefold level that lies clear of the other bands, so it gets no split-off energy."]}, "run_times": {"this_property": ["r²SCAN single point, 2 runs (12 atoms): 10 s (24 k-points) and 19 s (108 k-points) on 4 vCPUs (AMD EPYC).", "r²SCAN single point with band energies (12 atoms, 80 k-points, bands at 101 k-points): 14 s on 16 vCPUs (AMD EPYC).", "r²SCAN single point with band energies, 2 runs (12 atoms, 80 k-points): 14 s (bands at 15 k-points) and 27 s (bands at 36 k-points) on 4 vCPUs (AMD EPYC).", "r²SCAN+SOC single point with band energies (12 atoms, 81 k-points, with a search for the band edges over many further k-points): 23 s on 16 vCPUs (AMD EPYC).", "Together these used 15 vCPU-minutes."]}}